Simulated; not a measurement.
{"title": "InCH₃(g) + H* → InH(CH₃)*, at a surface Al atom on H-covered AlN(0001)", "sort": "insertion in a surface bond", "process": "epitaxy on AlN from the vapour, or its doping, pretreatment or contamination", "equation": "InCH₃(g) + H* → InH(CH₃)*", "surface": "H-covered AlN(0001): the face that ends in Al. Three top atoms in four bear H. The site is a surface Al atom. In the equation, * marks a group on the surface.", "molecules": ["monomethylindium"], "series": [{"series": "insertion in a surface bond, as the reaction changes (crystal: AlN; face: (0001); cover of the other sites: H; at a surface Al atom, with one top atom in four uncovered)", "what_changes": "the reaction", "here": "InCH₃(g) + H* → InH(CH₃)*"}, {"series": "insertion in a surface bond, as the crystal changes (reaction: InCH₃(g) + H* → InH(CH₃)*; face: (0001); cover of the other sites: H)", "what_changes": "the crystal", "here": "AlN, at a surface Al atom, with one top atom in four uncovered"}, {"series": "insertion in a surface bond, as the face changes (reaction: InCH₃(g) + H* → InH(CH₃)*; crystal: AlN; cover of the other sites: H)", "what_changes": "the face", "here": "(0001), at a surface Al atom, with one top atom in four uncovered"}], "method": {"slab": "The slab has 8 atomic layers, and was built at the bulk's r²SCAN+rVV10 lattice constants. Its lowest two layers are held, as is the underside's ending of H on three dangling bonds in four and BF₃ on the fourth. The top's reconstruction and cover were chosen, and weren't tested against others. For this record DFT relaxed all but the 45 held atoms of the slab's 126 (Al₄₈B₃N₄₈H₁₈F₉), in a periodic cell of 10.75 by 10.75 Å at 120° (1.00 nm²) that is 27.5 Å high.", "dft": "Plane-wave PAW DFT in our DFT code, with a cutoff of 570 eV (around which the plane waves fade out), a 2×2 mesh of k-points shifted from Γ by 0.5 and 0.5 of a step, Gaussian smearing of 0.02 eV and a dipole correction. Each gas is one molecule in a box, at the same cutoff. Structures were converged on r²SCAN+rVV10's own forces, to 0.03 eV/Å unless a doubt says otherwise, by our optimiser, in which a learned potential only chooses the next point. Each energy is then a single point with a search for lower electronic states, magnetic ones included. The values in HSE06-D3(BJ), rev-vdW-DF2, RPBE and ωB97M-V are such single points on r²SCAN+rVV10's structures, and not those methods' own minima or saddles. RPBE has no dispersion term, so can put a state that dispersion binds, as it does a large adsorbed molecule, far too high.", "search": "Paths were searched with the potential PET-MAD (PET-MAD-S 1.6, learned from r²SCAN without spin), with D3(BJ) added. From 1 choice of reacting atoms it relaxed 111 poses with the bonds half made, tried to climb from 20 of them to saddles, and drove the bonds from 10 other starts, and found 22 paths, repeats included. 2 of the lowest paths were then tried in DFT. The record gives one that runs downhill from the gas if there is one, and otherwise the lowest, preferring those without side reactions. Each saddle has a negative curvature in DFT, and was followed down on both sides. A lower path, or another reaction altogether, may exist. Any barrier between the gas and the path's start wasn't searched for in DFT.", "zero_point_terms": "They are harmonic, from the vibrations of 10 atoms at and around the reacting bonds, with all the others held. Each is for r²SCAN+rVV10's own states, and needn't suit a method whose value is between others.", "warnings": "The optimiser's points go through the program's interface for dynamics, which can warn of a trajectory's energy whenever the search jumps to an unrelated structure. A real change of electronic state at a given structure shows against its single point, and is then listed as a doubt."}, "known_errors": ["This sort of step hasn't been checked against measurements. Where 17 of our saddles' energies from the gas were set against experiments, mostly for small molecules on silicon and metals, r²SCAN+rVV10 was off by 0.38 eV on average (70% of their mean size), and too low in 16. On the same structures the error was 0.30 eV (55%) in rev-vdW-DF2, 0.28 eV (51%) in RPBE.", "In 94 random steps of this kind, a second search with two to four times the tries found a path more than 0.1 eV lower, or one with no barrier, in 6, where barriers averaged 1.0 eV. Six slower ones hadn't ended, and neither search can find a mechanism that wasn't among its routes.", "On our structures, mostly of non-metals, VASP's single points repeated 133 of r²SCAN+rVV10's barriers to 0.008 eV on average (1% of their mean size), and 159 reaction energies to 0.012 eV (1%). A finer k-mesh moved such values by under 0.01 eV on average (under 1%), and by 0.17 eV at most.", "Energies are electronic ones, extrapolated to no smearing, with no zero-point, thermal or entropy terms and no spin–orbit coupling. They hold for this slab and coverage, and the slab's size wasn't varied for this case."], "doubts": ["Some of these results are doubtful; see the notes after them."], "reacting_bonds": {"site_and_mechanism": "the In atom enters the Al–H bond", "bonds_to_form": ["In127–Al6", "In127–H125"], "bonds_to_break": ["Al6–H125"]}, "outcome": "Two saddles were found on the path.", "values": [{"quantity": "barrier", "definition": "The energy of saddle 2 less that of the path's start. It's the path's largest rise from a minimum to a later saddle.", "eV": {"r²SCAN+rVV10": 1.7, "HSE06-D3(BJ)": 1.76, "rev-vdW-DF2": 1.64, "RPBE": 1.64, "ωB97M-V": 1.85}, "agreement": "The slab's 4 methods with dispersion span 0.21 eV, or 12% of r²SCAN+rVV10's value.", "zero_point_term_to_add_eV": {"r²SCAN+rVV10": -0.04}}, {"quantity": "saddle's energy from the gas", "definition": "The energy of saddle 2 less that of the reactants apart. It's negative where the saddle lies below the gas's level.", "eV": {"r²SCAN+rVV10": -1.04, "HSE06-D3(BJ)": -1.1, "rev-vdW-DF2": -0.74, "RPBE": -0.21, "ωB97M-V": -0.77}, "agreement": "The slab's 4 methods with dispersion agree on the sign, and span 0.36 eV, or 35% of r²SCAN+rVV10's value. RPBE, without dispersion, has the same sign as r²SCAN+rVV10.", "zero_point_term_to_add_eV": {"r²SCAN+rVV10": 0.05}}, {"quantity": "reverse barrier, with further reactions", "definition": "The energy of saddle 2 less that of the path's end. It's the largest such rise on the way back from the path's end. It isn't that of the equation as written, since other bonds have changed too (in the path's end, Al3–In127, Al10–C128 and H120–In127 formed, and In127–C128 parted).", "eV": {"r²SCAN+rVV10": 1.69, "HSE06-D3(BJ)": 1.75, "rev-vdW-DF2": 1.57, "RPBE": 1.36, "ωB97M-V": 1.85}, "agreement": "The slab's 4 methods with dispersion span 0.28 eV, or 17% of r²SCAN+rVV10's value.", "zero_point_term_to_add_eV": {"r²SCAN+rVV10": -0.02}}, {"quantity": "adsorption energy", "definition": "The energy of the path's start less that of the reactants apart. It's negative where the gas binds, before it reacts. Only places near the reacting sites were searched.", "eV": {"r²SCAN+rVV10": -2.74, "HSE06-D3(BJ)": -2.86, "rev-vdW-DF2": -2.38, "RPBE": -1.86, "ωB97M-V": -2.62}, "agreement": "The slab's 4 methods with dispersion agree on the sign, and span 0.48 eV, or 18% of r²SCAN+rVV10's value. RPBE, without dispersion, has the same sign as r²SCAN+rVV10.", "zero_point_term_to_add_eV": {"r²SCAN+rVV10": 0.08}}, {"quantity": "reaction energy, with further reactions", "definition": "The energy of the path's end less that of the reactants apart. It's negative where the step releases energy. The product is the minimum in which this path ends, and may not be the lowest. It isn't that of the equation as written, since other bonds have changed too (in the path's end, Al3–In127, Al10–C128 and H120–In127 formed, and In127–C128 parted).", "eV": {"r²SCAN+rVV10": -2.73, "HSE06-D3(BJ)": -2.85, "rev-vdW-DF2": -2.31, "RPBE": -1.57, "ωB97M-V": -2.62}, "agreement": "The slab's 4 methods with dispersion agree on the sign, and span 0.54 eV, or 20% of r²SCAN+rVV10's value. RPBE, without dispersion, has the same sign as r²SCAN+rVV10.", "zero_point_term_to_add_eV": {"r²SCAN+rVV10": 0.07}}], "rate_constants": {"about": "log₁₀ of rates in s⁻¹ over one saddle at one site, by harmonic transition-state theory. Each takes its method's energies, and r²SCAN+rVV10's quantum vibrations of the atoms that the zero-point terms cover, with those under 50 cm⁻¹ raised to that. The spread is that of the methods with dispersion. It isn't the whole error, since tunnelling, other paths, anharmonic motion and the other atoms' entropy are left out. None is given where a barrier is too low for the theory, or from a molecule that the method binds by under 3kT. They haven't been checked against measurements, and aren't rates of growth or etching.", "tables": [{"of": "From the gas over saddle 2. It's for a free site and an ideal gas at 1 Torr, and holds while adsorbed molecules mostly desorb again. None is given where they would mostly fill the site.", "rates": [{"celsius": 1350, "log10_per_second": {"r²SCAN+rVV10": null, "HSE06-D3(BJ)": null, "rev-vdW-DF2": 4.2, "RPBE": 2.6, "ωB97M-V": 4.3}}, {"celsius": 1600, "log10_per_second": {"r²SCAN+rVV10": null, "HSE06-D3(BJ)": null, "rev-vdW-DF2": 4.1, "RPBE": 2.6, "ωB97M-V": 4.1}}]}, {"of": "From the path's start over saddle 2. The molecule can desorb instead, so this doesn't rank gases by how readily they react.", "rates": [{"celsius": 1100, "log10_per_second": {"r²SCAN+rVV10": 6.7, "HSE06-D3(BJ)": 6.5, "rev-vdW-DF2": 7.0, "RPBE": 7.0, "ωB97M-V": 6.2}, "spread_in_decades": 0.8}, {"celsius": 1350, "log10_per_second": {"r²SCAN+rVV10": 7.7, "HSE06-D3(BJ)": 7.5, "rev-vdW-DF2": 7.9, "RPBE": 7.9, "ωB97M-V": 7.2}, "spread_in_decades": 0.7}, {"celsius": 1600, "log10_per_second": {"r²SCAN+rVV10": 8.4, "HSE06-D3(BJ)": 8.3, "rev-vdW-DF2": 8.6, "RPBE": 8.6, "ωB97M-V": 8.0}, "spread_in_decades": 0.6}]}]}, "notes": ["Where two minima follow each other on the path, the saddle between them wasn't located. They can differ in conformation or in bonding."], "states": {"about": "All of these are r²SCAN+rVV10's, unless a key names another method. An atom's number is its place in the cell, and a bonded neighbour is any atom within about 1.3 times the sum of the covalent radii, which at a saddle can be a mere contact. Energies count from the surface before the step, with any arriving gas far away. An imaginary wavenumber is from DFT's curvature along a direction that the optimiser's model gave, so its size is a lower limit. Stiff vibrations are the harmonic ones above 1300 cm⁻¹, of the atoms around the reacting bonds alone. A slab's gap and edges are those of the whole thin slab at its k-points, surface states and underside included, so they aren't the material's own. Those points omit Γ, so they can overstate even the slab's gap, and serve only to compare states. Where a molecule has no bound empty level, its LUMO is a state of its box. The dipole is the whole cell's, and is positive where its positive end is on top.", "in_order": [{"state": "the surface before the step", "is": "a minimum", "lengths_Å": {"Al6–H125": 1.58}, "stiff_vibrations_per_cm": [1946], "bonded_neighbours_Å": {"Al6": "H125 1.58, N17 1.91, N16 1.93, N20 1.93", "H125": "Al6 1.58"}, "bader_charges_e": {"Al6": 2.44, "H125": -0.74}, "gap_eV": {"r²SCAN+rVV10": 4.08, "HSE06-D3(BJ)": 4.86}, "band_edges_from_the_vacuum_eV": {"r²SCAN+rVV10": {"highest_filled": -8.15, "lowest_empty": -4.07}, "HSE06-D3(BJ)": {"highest_filled": -8.65, "lowest_empty": -3.79}}, "dipole_e_Å": -0.35}, {"state": "the arriving gas", "is": "a molecule of InCH₃", "stiff_vibrations_per_cm": [1430, 1431, 2988, 3074, 3076], "bonded_neighbours_Å": {"In127": "C128 2.23"}, "bader_charges_e": {"In127": 0.51}, "homo_lumo_gap_eV": {"r²SCAN+rVV10": 2.76, "HSE06-D3(BJ)": 3.22}}, {"state": "the path's start", "is": "a minimum", "energy_eV": -2.74, "lengths_Å": {"In127–Al6": 3.97, "In127–H125": 3.26, "Al6–H125": 1.59}, "stiff_vibrations_per_cm": [1446, 1449, 1872, 3044, 3137, 3145], "bonded_neighbours_Å": {"Al6": "H125 1.59, N20 1.91, N17 1.91, N16 1.93", "H125": "Al6 1.59", "In127": "C128 2.14, H120 2.22, Al10 2.65"}, "bader_charges_e": {"Al6": 2.44, "H125": -0.76, "In127": 0.42, "sum over the atoms from the gas": 0.1}, "gap_eV": {"r²SCAN+rVV10": 3.18, "HSE06-D3(BJ)": 3.8}, "dipole_e_Å": 0.2, "other_bonds_since_the_reactants": "Al10–In127 and H120–In127 formed"}, {"state": "saddle 1", "is": "a saddle", "energy_eV": -2.72, "lengths_Å": {"In127–Al6": 3.6, "In127–H125": 2.67, "Al6–H125": 1.61}, "angles_deg": {"H125–Al6–In127": 43, "Al6–H125–In127": 112}, "imaginary_wavenumber_per_cm": 24, "stiff_vibrations_per_cm": [1446, 1448, 1771, 3049, 3141, 3143], "bonded_neighbours_Å": {"Al6": "H125 1.61, N20 1.90, N17 1.91, N16 1.92", "H125": "Al6 1.61", "In127": "C128 2.14, H120 2.19, Al10 2.65"}, "bader_charges_e": {"Al6": 2.45, "H125": -0.75, "In127": 0.42, "sum over the atoms from the gas": 0.1}, "gap_eV": {"r²SCAN+rVV10": 3.2, "HSE06-D3(BJ)": 3.83}, "dipole_e_Å": 0.22, "other_bonds_since_the_reactants": "Al10–In127 and H120–In127 formed"}, {"state": "intermediate 1", "is": "a minimum", "energy_eV": -2.74, "lengths_Å": {"In127–Al6": 3.33, "In127–H125": 2.27, "Al6–H125": 1.64}, "other_bonds_since_the_reactants": "Al7–In127 and Al10–In127 formed"}, {"state": "intermediate 2", "is": "a minimum", "energy_eV": -2.74, "lengths_Å": {"In127–Al6": 3.32, "In127–H125": 2.25, "Al6–H125": 1.64}, "other_bonds_since_the_reactants": "Al7–In127 and Al10–In127 formed"}, {"state": "saddle 2", "is": "a saddle", "energy_eV": -1.04, "lengths_Å": {"In127–Al6": 2.83, "In127–H125": 1.73, "Al6–H125": 3.52}, "angles_deg": {"H125–Al6–In127": 29, "Al6–H125–In127": 53}, "imaginary_wavenumber_per_cm": 45, "stiff_vibrations_per_cm": [1434, 1448, 1755, 3045, 3144, 3168], "bonded_neighbours_Å": {"Al6": "N20 1.88, N17 1.89, N16 1.94, In127 2.83", "H125": "In127 1.73", "In127": "H125 1.73, C128 2.19, Al6 2.83, Al10 2.88, Al7 3.18"}, "bader_charges_e": {"Al6": 2.27, "H125": -0.32, "In127": 0.16, "sum over the atoms from the gas": -0.13}, "gap_eV": {"r²SCAN+rVV10": 2.5, "HSE06-D3(BJ)": 2.99}, "dipole_e_Å": -0.07, "other_bonds_since_the_reactants": "Al7–In127 and Al10–In127 formed"}, {"state": "the path's end", "is": "a minimum", "energy_eV": -2.73, "lengths_Å": {"In127–Al6": 2.67, "In127–H125": 1.71, "Al6–H125": 4.38}, "stiff_vibrations_per_cm": [1438, 1453, 1824, 2995, 3060, 3072], "bonded_neighbours_Å": {"Al6": "N20 1.88, N16 1.91, N17 1.91, In127 2.67", "H125": "In127 1.71", "In127": "H125 1.71, H120 2.12, Al6 2.67, Al3 3.35"}, "bader_charges_e": {"Al6": 2.34, "H125": -0.31, "In127": 0.37, "sum over the atoms from the gas": -0.41}, "gap_eV": {"r²SCAN+rVV10": 3.41, "HSE06-D3(BJ)": 4.02}, "dipole_e_Å": 0.08, "other_bonds_since_the_reactants": "Al3–In127, Al10–C128 and H120–In127 formed, and In127–C128 parted"}]}, "structures": {"about": "Positions in Å of the reacting groups and the atoms that hold them, with the vacuum along +z. The slab is periodic in its plane, so two bonded atoms may be printed a cell apart. The minima and saddles are r²SCAN+rVV10's.", "the path's start": "Al3 0.90 1.57 16.17; Al6 3.58 3.13 16.16; Al7 0.93 4.67 16.08; Al10 3.57 6.21 16.08; N16 4.48 1.57 15.47; N17 1.79 3.11 15.47; N20 4.48 4.66 15.47; H120 1.03 4.82 17.71; H125 3.55 3.13 17.75; In127 2.60 6.14 18.55; C128 1.93 6.06 20.58; H129 2.52 6.73 21.20; H130 0.88 6.35 20.63; H131 2.04 5.04 20.95", "saddle 1": "Al3 0.90 1.57 16.16; Al6 3.57 3.14 16.14; Al7 0.93 4.67 16.07; Al10 3.57 6.19 16.07; N16 4.48 1.57 15.49; N17 1.79 3.11 15.46; N20 4.49 4.65 15.44; H120 1.04 4.75 17.71; H125 3.51 3.25 17.75; In127 2.82 5.70 18.56; C128 2.26 5.42 20.60; H129 2.79 6.13 21.24; H130 1.19 5.57 20.70; H131 2.51 4.41 20.91", "saddle 2": "Al3 0.91 1.56 16.16; Al6 3.55 3.25 16.09; Al7 0.92 4.65 16.13; Al10 3.56 6.09 16.04; N16 4.44 1.61 15.54; N17 1.78 3.10 15.44; N20 4.55 4.65 15.33; H120 0.94 4.63 17.76; H125 2.93 3.30 19.55; In127 3.05 4.66 18.49; C128 3.05 6.46 19.72; H129 3.28 7.38 19.18; H130 2.05 6.52 20.15; H131 3.79 6.29 20.50", "the path's end": "Al3 0.91 1.58 16.08; Al6 3.56 3.12 16.09; Al7 0.92 4.64 16.06; Al10 3.58 6.21 16.21; N16 4.48 1.57 15.47; N17 1.78 3.10 15.39; N20 4.48 4.65 15.49; H120 0.97 4.40 17.70; H125 1.93 3.23 20.15; In127 2.50 3.20 18.54; C128 3.57 6.23 18.18; H129 3.79 7.24 18.56; H130 2.60 5.97 18.62; H131 4.35 5.58 18.61"}, "notes_on_the_results": {"doubts": ["By the path's end, Al3–In127, Al10–C128 and H120–In127 formed, and In127–C128 parted too. The equation doesn't show that, and the energies include it.", "Another proposed path, which might be lower, came to nothing in DFT. It reacted in another way first."]}, "run_times": ["relaxations with the learned potential PET-MAD and D3(BJ) (126 atoms): 29 s on 8 vCPUs (Intel Xeon).", "search for the step's paths with the learned potential PET-MAD and D3(BJ) (131 atoms): 4,224 s on 16 vCPUs (AMD EPYC).", "r²SCAN+rVV10 relaxation in our DFT code, with the learned potential PET-MAD choosing the steps, 2 runs (126 to 131 atoms): 48 to 162 s each on 16 vCPUs (AMD EPYC, Intel Xeon).", "r²SCAN+rVV10 single point in our DFT code, with a search for lower electronic states, 8 runs (126 to 131 atoms): 72 to 209 s each on 16 vCPUs (AMD EPYC, Intel Xeon).", "r²SCAN+rVV10 relaxation of a molecule in our DFT code, with the learned potential PET-MAD choosing the steps (5 atoms): 23 s on 8 vCPUs (AMD EPYC).", "r²SCAN+rVV10 single point of a molecule in our DFT code, with a search for lower electronic states (5 atoms): 34 s on 8 vCPUs (AMD EPYC).", "r²SCAN+rVV10 search for saddles and their ends in our DFT code, with the learned potential PET-MAD choosing the steps (131 atoms): 4,334 s on 16 vCPUs (AMD EPYC).", "rev-vdW-DF2 single point of a molecule in our DFT code, with a search for lower electronic states (5 atoms): 37 s on 8 vCPUs (Intel Xeon).", "RPBE single point of a molecule in our DFT code, with a search for lower electronic states (5 atoms): 22 s on 8 vCPUs (Intel Xeon).", "HSE06-D3(BJ) single point of a molecule in our DFT code, with a search for lower electronic states (5 atoms): 44 s on 8 vCPUs (Intel Xeon).", "ωB97M-V single point of a molecule in our DFT code, with a search for lower electronic states (5 atoms): 108 s on 8 vCPUs (Intel Xeon).", "rev-vdW-DF2 single point in our DFT code, with a search for lower electronic states (126 atoms): 51 s on 16 vCPUs (AMD EPYC).", "RPBE single point in our DFT code, with a search for lower electronic states (126 atoms): 41 s on 16 vCPUs (AMD EPYC).", "HSE06-D3(BJ) single point in our DFT code, with a search for lower electronic states (126 atoms): 20 s on one H200.", "ωB97M-V single point in our DFT code, with a search for lower electronic states (126 atoms): 5,198 s on 16 vCPUs (Intel Xeon).", "rev-vdW-DF2 single points on 4 structures in our DFT code, with a search for lower electronic states (131 atoms): 310 s on 16 vCPUs (AMD EPYC).", "RPBE single points on 4 structures in our DFT code, with a search for lower electronic states (131 atoms): 251 s on 16 vCPUs (AMD EPYC).", "HSE06-D3(BJ) single points on 4 structures in our DFT code, with a search for lower electronic states (131 atoms): 3,434 s on 16 vCPUs (AMD EPYC 9755).", "ωB97M-V single points on 4 structures in our DFT code, with a search for lower electronic states (131 atoms): 216 s on one H100.", "r²SCAN+rVV10 force constants by finite differences in our DFT code, 5 runs (126 to 131 atoms): 237 to 1,897 s each on 16 vCPUs (AMD EPYC, Intel Xeon).", "r²SCAN+rVV10 force constants by finite differences in our DFT code (5 atoms): 134 s on 8 vCPUs (Intel Xeon)."]}